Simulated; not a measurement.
{"material": "P6₃/mmc Hf(0001) on P-3m1 PtTe₂(0001)", "family": "joints between two conductors", "design": {"substrate": "PtTe2", "film": "Hf", "fit": 1}, "method": "One abrupt interface between two stoichiometric slabs in vacuum, at 0 K, with the film strained to the substrate. Each crystal was relaxed beforehand in r²SCAN+rVV10 in VASP. The learned potential PET-MAD ranked its faces and endings, and with D3 chose the arrangement, and but for a ferromagnet set the film's thinning and inner displacements and each slab's far face, which DFT holds as they are. r²SCAN+rVV10 in our DFT code (PAW, 480 eV, dipole correction) relaxed up to 6 Å on each side of the interface, and the same atoms of each slab alone, for up to three pairs of endings. The values are those of the pair with the highest work of separation less what its two cuts cost in the potential.", "check_against_measurements": {"summary": "The works were compared with published values for 30 pairs. The 6 pairs of solid elements, whose values rest on estimated surface energies, were 0.27 J/m² off (root mean square), but the 24 of a metal on a carbide, nitride or boride, mostly measured as liquid drops and then raised by 28% (the median by which the solid metals' calculated surface energies exceed their liquids' measured surface tensions), were 1.3 J/m² too high on average, and their differences hardly beat predicting none (1.15 against 1.26 J/m²). The work functions of 41 faces, nearly all of elements, were 0.31 eV off, and 0.11 eV too low on average. Works between other compounds, and the distance, are unchecked. About a fifth of the library was added after this comparison: most of its magnets, ordered alloys and semimetals, every crystal of over 24 atoms, and those with Pr, Nd or a noble gas.", "properties": {"work of separation": {"bar": "missed, with an error in a change of 1.18 J/m², against a bar of 0.45 and 1.44 for predicting no change", "least_change_taken_as_resolved": "1.45 J/m²"}, "contact potential": {"bar": "missed, with an error in a change of 0.41 eV, against a bar of 0.30 and 0.82 for predicting no change", "least_change_taken_as_resolved": "0.45 eV"}}}, "warnings": ["Nothing tests whether the two crystals would react, or whether this interface could be grown. Other faces, endings or oxygen contents can give very different values."], "substrate": {"formula": "PtTe2", "space_group": "P-3m1", "lattice_lengths_A": [4.042, 4.042, 5.304], "face": "(0001)", "cells_in_the_ending": 1, "outer_planes_before_relaxing": "Te, Pt at 1.4 Å, Te at 2.7 Å", "bare_work_function_eV": 4.48}, "film": {"formula": "Hf", "space_group": "P6_3/mmc", "lattice_lengths_A": [3.183, 3.183, 5.022], "face": "(0001)", "cells_in_the_ending": 1, "outer_planes_before_relaxing": "Hf, Hf at 2.5 Å", "bare_work_function_eV": 4.77}, "fit": "7 cells of Hf(0001) on 4 of PtTe₂(0001), with [1-540] along [11-20], in 56.6 Å² and 71 atoms; the film is strained by −4.0% and −4.0% in the plane and +1.6% along its normal", "values": {"work_of_separation_J_per_m2": 2.1, "shortest_distance_across_A": 2.79, "contact_potential_eV": 0.29}, "standard_errors": {}, "definitions": {"work_of_separation_J_per_m2": "The energy to part the interface into two relaxed slabs, with the film still strained.", "shortest_distance_across_A": "The shortest distance between an atom of the substrate and one of the film.", "contact_potential_eV": "The film's work function less the substrate's, on the bare faces that join."}, "search": ["the learned potential PET-MAD, with D3's dispersion, relaxed 32 placings, and has a work of separation of 2.29 J/m² for this one", "PtTe₂ ends, before relaxing and in one cell of its face, in Te, Pt at 1.4 Å, Te at 2.7 Å", "Hf ends, before relaxing and in one cell of its face, in Hf, Hf at 2.5 Å"], "other_endings": [], "bonding": "shortest distance across 2.79 Å (Hf–Te, the film's atom first); contacts within 1.17 times their covalent radii and 0.7 Å of both atoms' shortest: Hf–Te 21.2 per nm² at 2.79–3.31 Å, Hf–Pt 1.8 per nm² at 3.52 Å", "structure": {"cell_A": [[8.085, 0.0, 0.0], [-4.042, 7.002, 0.0], [0.0, 0.0, 40.32]], "symbols": "Te Pt Te Te Pt Te Te Pt Te Te Pt Te Te Pt Te Te Pt Te Te Pt Te Te Pt Te Te Pt Te Te Pt Te Te Pt Te Te Pt Te Hf Hf Hf Hf Hf Hf Hf Hf Hf Hf Hf Hf Hf Hf Hf Hf Hf Hf Hf Hf Hf Hf Hf Hf Hf Hf Hf Hf Hf Hf Hf Hf Hf Hf Hf", "substrate_atoms": 36, "positions_from_the_learned_potential_A": [[2.02, 1.16, 7.1], [4.04, 7.0, 8.48], [-0.0, 2.33, 9.84], [2.02, 1.17, 12.49], [0.0, 0.0, 13.85], [-0.0, 2.33, 15.21], [2.03, 1.17, 17.74], [8.08, 0.0, 19.06], [0.06, 2.44, 20.56], [-0.0, 4.66, 7.1], [6.06, 3.5, 8.48], [-2.03, 5.83, 9.84], [-0.0, 4.67, 12.49], [-2.02, 3.5, 13.85], [-2.02, 5.83, 15.21], [-0.05, 4.69, 17.71], [-2.01, 3.51, 19.18], [-2.14, 5.83, 20.56], [6.06, 1.16, 7.1], [-0.0, 7.0, 8.48], [4.04, 2.33, 9.84], [6.06, 1.17, 12.49], [4.04, 0.0, 13.85], [4.04, 2.33, 15.21], [6.11, 1.21, 17.71], [0.02, 7.0, 19.06], [4.12, 2.23, 20.56], [4.04, 4.66, 7.1], [2.02, 3.5, 8.48], [2.02, 5.83, 9.84], [4.04, 4.67, 12.49], [2.02, 3.5, 13.85], [2.02, 5.83, 15.21], [4.06, 4.62, 17.71], [2.03, 3.52, 19.06], [2.02, 5.84, 20.52], [-1.42, 6.53, 33.22], [-0.85, 4.86, 30.74], [-1.43, 6.54, 28.15], [-0.84, 4.81, 25.53], [-1.42, 6.53, 23.16], [0.31, 1.53, 33.22], [-3.16, 6.86, 30.74], [0.31, 1.53, 28.15], [-3.18, 6.87, 25.63], [0.29, 1.52, 23.17], [3.77, 5.53, 33.22], [4.35, 3.86, 30.74], [3.77, 5.54, 28.15], [4.39, 3.9, 25.52], [3.79, 5.54, 22.97], [-2.0, 3.53, 33.22], [6.66, 1.86, 30.74], [-2.0, 3.54, 28.15], [6.6, 1.88, 25.53], [-2.01, 3.52, 22.6], [5.51, 0.53, 33.22], [2.04, 5.86, 30.74], [5.5, 0.53, 28.15], [2.04, 5.87, 25.49], [5.48, 0.54, 22.97], [0.89, 4.53, 33.22], [1.46, 2.86, 30.74], [0.88, 4.54, 28.15], [1.47, 2.88, 25.63], [0.88, 4.51, 22.97], [3.2, 2.53, 33.22], [3.77, 0.86, 30.74], [3.19, 2.53, 28.15], [3.77, 0.84, 25.62], [3.19, 2.54, 23.16]], "relaxed_positions_A": [[2.02, 1.16, 7.1], [4.04, 7.0, 8.48], [-0.0, 2.33, 9.84], [2.02, 1.17, 12.49], [0.0, 0.0, 13.85], [0.0, 2.33, 15.21], [2.0, 1.18, 17.71], [8.06, -0.01, 19.0], [0.06, 2.46, 20.55], [-0.0, 4.66, 7.1], [6.06, 3.5, 8.48], [-2.03, 5.83, 9.84], [0.0, 4.67, 12.49], [-2.02, 3.5, 13.85], [-2.02, 5.83, 15.21], [-0.07, 4.73, 17.67], [-2.03, 3.51, 19.1], [-2.16, 5.83, 20.55], [6.06, 1.16, 7.1], [-0.0, 7.0, 8.48], [4.04, 2.33, 9.84], [6.06, 1.17, 12.49], [4.04, 0.0, 13.85], [4.04, 2.33, 15.21], [6.12, 1.21, 17.7], [0.03, 7.01, 18.99], [4.13, 2.21, 20.56], [4.04, 4.66, 7.1], [2.02, 3.5, 8.48], [2.02, 5.83, 9.84], [4.04, 4.67, 12.49], [2.02, 3.5, 13.85], [2.02, 5.83, 15.21], [4.01, 4.61, 17.68], [1.99, 3.54, 18.99], [2.02, 5.84, 20.59], [-1.41, 6.5, 33.26], [-0.84, 4.83, 30.78], [-1.41, 6.51, 28.19], [-0.84, 4.77, 25.46], [-1.44, 6.56, 23.16], [0.32, 1.5, 33.26], [-3.15, 6.83, 30.78], [0.32, 1.5, 28.19], [-3.16, 6.85, 25.63], [0.31, 1.51, 23.17], [3.79, 5.5, 33.26], [4.36, 3.83, 30.78], [3.78, 5.51, 28.19], [4.43, 3.87, 25.49], [3.78, 5.53, 23.03], [-1.99, 3.5, 33.26], [6.67, 1.83, 30.78], [-1.99, 3.5, 28.19], [6.62, 1.88, 25.5], [-2.01, 3.52, 22.63], [5.52, 0.5, 33.26], [2.05, 5.83, 30.78], [5.52, 0.5, 28.19], [2.05, 5.84, 25.52], [5.47, 0.51, 23.03], [0.9, 4.5, 33.26], [1.47, 2.83, 30.78], [0.9, 4.51, 28.19], [1.49, 2.86, 25.63], [0.89, 4.49, 23.02], [3.21, 2.5, 33.26], [3.78, 0.83, 30.78], [3.21, 2.5, 28.19], [3.79, 0.82, 25.63], [3.18, 2.51, 23.17]], "largest_force_eV_per_A": 0.028}, "run_times": ["structure search with the learned potential PET-MAD and D3 (71 atoms): 73 s on 16 vCPUs (AMD EPYC).", "r²SCAN+rVV10 relaxation of a slab in our DFT code, 3 runs (35 to 71 atoms): 17 to 158 s each on 16 vCPUs (AMD EPYC).", "r²SCAN+rVV10 single point of a slab in our DFT code, 3 runs (35 to 71 atoms): 33 to 328 s each on 16 vCPUs (AMD EPYC)."]}